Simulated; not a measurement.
{"formula": "Ga3Al7", "space_group": "C2/m", "property": "optical response and colour of a metal", "method": {"name": "r²SCAN", "program": "dft", "known_error": "In our tests on 21 metals, its reflectance near 633 nm missed the measured one by 4 percentage points in the median, but by 19 to 28 in copper, TiN and AuAl₂, and in an earlier test by 38 in VN."}, "notes": ["The spectrum is that of independent particles, without local fields or spin–orbit coupling. The free electrons' damping isn't calculated, but taken as 0.1 eV. The transitions between bands are smeared by 0.1 eV, and their lifetimes, which would smooth peaks and dips, are left out.", "A reflectance is a flat surface's at normal incidence, and the colour is that of its mirror reflection in daylight. They and ε are means over polarisations. The film is free-standing and has that mean ε, and the sunlight is AM1.5G. The sphere is far smaller than the wavelength, and a value for a range is a mean over photon energy.", "The lowest plasmon is taken as the first energy at which ε₁ rises through zero with an ε₂ under 2, or under 5 if that zero is sharp. The strongest peak of energy loss can lie far higher. Over 8 eV ε₁ often grazes zero, so the plasmon can be many eV wide, and another zero could have counted. Its energy hasn't been tested against measurement."], "values": {"unscreened_plasma_energy_of_free_electrons_eV": 11.44, "least_unscreened_plasma_energy_over_polarisations_eV": 11.21, "polarisation_of_plasmon_and_onset": "none, as they are those of the mean ε", "lowest_plasmon_eV": 15.11, "interband_onset_eV": null, "reflectance_percent": {"450 nm": 92, "550 nm": 91, "633 nm": 90, "650 nm": 90}, "permittivity_at_633_nm": {"ε1": -61, "ε2": 28}, "interband_ε2": {"0.5 eV": 167, "0.75 eV": 65, "1 eV": 36, "1.25 eV": 29, "1.5 eV": 50, "2 eV": 24, "3 eV": 5.8, "5 eV": 1.1}, "plasmonic_quality_−ε1/ε2_at_633_nm": 2.2, "colour_CIELAB": {"L*": 97, "a*": 0, "b*": -1, "C*": 1}, "sunlight_absorbed_by_an_opaque_piece_percent": 8, "daylight_through_a_10_nm_film_percent": 7, "width_of_hyperbolic_range_eV": 0.0, "absorption_of_a_small_sphere_in_water_um2_per_um3": {"400 to 700 nm": 2.1, "700 to 1350 nm": 0.81}, "mean_interband_ε2_from_800_to_2500_nm": 57}, "structure": {"cell": {"a": 14.469, "b": 4.047, "c": 5.688, "beta": 103.04}, "sites": [["Ga", "2a", 0, 0, 0], ["Ga", "4i", 0.1965, 0, 0.6042], ["Al", "2c", 0, 0, 0.5], ["Al", "4i", 0.2009, 0, 0.1036], ["Al", "4i", 0.4003, 0, 0.1975], ["Al", "4i", 0.3992, 0, 0.6984]], "relaxed_in": "r²SCAN", "starting_structure": "a calculated one from the Alexandria database"}, "ground_state": {"method": "r²SCAN", "program": "dft", "energy_above_hull_meV_per_atom": 61, "magnetic_order": "none"}, "notes_on_the_results": {"notes": ["The free electrons' plasma energy is 11.44 eV (11.6 along b, 11.5 at 5° from c and 11.2 nearly perpendicular to the bc plane). With the transitions between bands, the lowest plasmon lies at 15.11 eV, where the mean ε₁ rises through zero and ε₂, with the free electrons' part, is 0.04.", "Up to 8 eV, the mean ε₂ of the transitions between bands has a local peak of 51 at 1.5 eV. It is already over 1 at 0.3 eV, the lowest energy that is looked at, so no onset is given. A clear window, in which it stays under 1 just above the plasmon, is looked for only where the plasmon lies under 5 eV.", "At 633 nm, depending on the polarisation, the reflectance runs from 87 to 93%, a contrast of 6 points.", "The absorption of a small sphere of it in water has no strong, clear peak between 0.5 and 5 eV, but rises to 17 μm² per μm³ by 5 eV. The sphere's plasmon needs ε₁ near −3.5 and a small ε₂."]}, "run_times": {"this_property": ["r²SCAN single point with independent-particle optics (10 atoms, 405 k-points, 82 bands, k·p interpolation between the k-points): 2.8 min on 16 vCPUs (AMD EPYC)."]}}